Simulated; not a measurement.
{"formula": "Cs3RbAu2P2", "space_group": "Pm", "property": "band gap", "method": {"name": "HSE06, without phonons or spin–orbit coupling, but for the values that name the coupling", "program": "dft", "known_error": "In our tests on 150 semiconductors to which it gave 1 to 4 eV, HSE06 missed the measured gap by 0.3 eV on average, and was up to about 1 eV too narrow in ionic ones."}, "notes": ["The change that spin–orbit coupling makes to the gap is from HSE06 made self-consistent with it.", "In our tests on 16 gaps under 4 eV, HSE06 with the coupling was 0.2 eV narrower than measured on average, and it can be 1 eV narrower in an ionic crystal.", "Coordinates of k are in the reciprocal axes of the conventional cell."], "values": {"band_gap_eV": 1.28, "gap_type": "indirect", "valence_top_at": "Γ", "conduction_bottom_at": "zone-boundary point k = (0.5, 0, 0)", "least_direct_gap_eV": 1.38, "least_direct_gap_at": "Γ", "band_gap_with_spin_orbit_eV": 1.22, "least_direct_gap_with_spin_orbit_eV": 1.32}, "structure": {"cell": {"a": 6.683, "b": 6.459, "c": 6.463, "beta": 109.11}, "sites": [["Cs", "1a", 0, 0, 0], ["Cs", "1a", 0.3375, 0, 0.6488], ["Cs", "1b", 0.6483, 0.5, 0.9298], ["Rb", "1b", 0.3167, 0.5, 0.2767], ["Au", "2c", 0.82, 0.2495, 0.4641], ["P", "1a", 0.5819, 0, 0.2368], ["P", "1b", 0.0652, 0.5, 0.6798]], "relaxed_in": "r²SCAN+rVV10", "starting_structure": "a calculated one from the Open Quantum Materials Database"}, "ground_state": {"method": "r²SCAN+rVV10", "program": "dft", "energy_above_hull_meV_per_atom": 5, "band_gap_eV": 0.87, "band_gap_with_spin_orbit_eV": 0.81, "magnetic_order": "none"}, "run_times": {"this_property": ["HSE06 single point with band energies, 2 runs (8 atoms): 11 s (20 k-points, bands at 1 k-point) and 18 s (72 k-points, bands at 2 k-points) on 16 vCPUs (Intel Xeon).", "HSE06+SOC single point with band energies (8 atoms, 20 k-points, bands at 1 k-point): 37 s on 16 vCPUs (AMD EPYC).", "Together these used 18 vCPU-minutes."]}}